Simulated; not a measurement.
{"what": "The passage of one Pt atom through monolayer 1H-MoS₂ with O in place of one S of the upper face.", "series": ["Metals through monolayer 1H-MoS₂ with O in place of one S of the upper face (the metal changes)", "Pt through openings in monolayer 1H-MoS₂ (the opening changes)", "Pt through sheets with O in place of one chalcogen of the upper face (the sheet changes)"], "method": "Plane-wave PAW DFT in our DFT code, with a smooth cutoff about 570 eV, Gaussian smearing of 0.01 eV, a dipole correction and a search for lower electronic states at each minimum and top. Structures, and every value that names no other method, are from r²SCAN+rVV10 on Γ alone, at its own lattice constant. The values of HSE06+rVV10, rev-vdW-DF2, RPBE are single points at those structures, and not their own minima or saddles. HSE06's rVV10 has our DFT code's own fitted damping. RPBE has no dispersion. Each value under energies includes the change that r²SCAN+rVV10 gave on a Γ-centred 3×3 k-mesh. The periodic cell is neutral, with one guest, and the sheet free-standing, with no substrate, metal film or field. Energies are static, with no zero-point or thermal terms, and with collinear spin and no spin–orbit coupling.", "search": "The learned potential PET-MAD-S 1.6 proposed the structures: it dropped the atom on up to ten spots of each face (or of one, where they're alike) and put it at 16 random places in the sheet, all within 2.4 Å of the defect's middle, and relaxed 14 ways through, of which 2 had their minima relaxed in DFT. The minima and tops given here were then relaxed in r²SCAN+rVV10, with every atom free and the cell fixed, the tops by a climbing elastic band. The atom was also dropped into the widest channel in r²SCAN+rVV10 itself. The path is the lowest over all those hops, which may be joined through copies by symmetry. Hops that looked far lower than the highest weren't climbed. No path was tried on which the atom stays behind in place of one of the sheet's, so a lower route may exist.", "lab_check": "The barriers are unchecked, as we found no measured one for a metal's passage through a known opening. Against related measurements, mostly on supported sheets or bulk crystals, r²SCAN+rVV10 missed two of our marks. Taking a top under the free atom's energy plus 0.3 eV as passable, it gave 4 of 5 reported outcomes (3 of them inferred with DFT's help), but not the only one that was blocked, Au at bilayer silica. For K on graphene it gave a binding 46% (0.46 eV) stronger, and a height just over 7% lower, than those on graphite, against marks of 25% and 7%. It met our marks on 6 bond lengths in graphene's holes (1.2% off on average; 4 are EXAFS fits of N-doped carbon powders) and on adatoms' sites and magnetism (5 of 6 right, but not Co's site).", "known_errors": "The search can miss a lower path or minimum. A second one, with other random starts and twice the effort, moved 5 of 58 random cases' barriers by over 0.1 eV: one down by 0.4 eV (53%), and four up by 8 to 14%. Another learned potential led DFT to a barrier over 0.1 eV lower in 2 of 27 (by 4 to 5%), and to such a deeper minimum in 1 of 28 (by 7% of its binding). Cells about twice as large moved 10 barriers by 0.05 eV on average (1.5% of their mean, but 45% of the smallest), and their binding energies by up to 7%, though the cases that depend most on the k-mesh weren't among them. In 4 cases VASP, on the same structures, differed by up to 0.02 eV in the barrier (at most 8%) and up to 0.13 eV in the binding energy (29% of that one).", "definitions": "A minimum counts if the guest has pulled none of the sheet's atoms from its place and lies within 3.2 Å of the defect's axis, or else only where no other was found. A landing is the lowest such one that an atom dropped from that side relaxed into, which can lie within the sheet, or at which the proposed paths stopped at over 2.1 Å from the middle on that side, if the way from there has the same top. A barrier is the path's top over that landing, so it leaves out the energy to get away again afterwards. The binding energy is the free atom's and the empty sheet's, less that of the deepest minimum that counts, which needn't lie on the path. A height is over the sheet's middle plane, as that lies about the atom. The solid metal is fcc Pt.", "empty_sheet": {"cell": "Mo27S53O1", "unstrained_lattice_constant_A": 3.172, "faces_are_alike": false, "widest_straight_channel_radius_to_the_nuclei_A": 1.78, "cell_moment_muB": {"r²SCAN+rVV10": 0.0, "HSE06+rVV10": 0.0, "rev-vdW-DF2": 0.0, "RPBE": 0.0}, "highest_filled_and_lowest_empty_level_from_the_upper_vacuum_eV": {"r²SCAN+rVV10": [-6.13, -4.46], "HSE06+rVV10": [-6.46, -4.34]}, "about": "This is the lowest form that was found from starts near the plain cut. One whose atoms have hopped to other sites could be lower.", "largest_move_as_the_opening_relaxed_A": 0.18}, "free_atom_moment_muB": {"r²SCAN+rVV10": 2.0, "HSE06+rVV10": 2.0, "rev-vdW-DF2": 2.0, "RPBE": 2.0}, "energies": {"barrier_from_above_eV": {"r²SCAN+rVV10": 4.67, "HSE06+rVV10": 4.21, "rev-vdW-DF2": 4.71, "RPBE": 5.17}, "barrier_from_below_eV": {"r²SCAN+rVV10": 4.91, "HSE06+rVV10": 4.43, "rev-vdW-DF2": 4.94, "RPBE": 5.39}, "binding_energy_eV": {"r²SCAN+rVV10": 3.12, "HSE06+rVV10": 2.87, "rev-vdW-DF2": 3.09, "RPBE": 2.16}, "top_over_the_free_atom_eV": {"r²SCAN+rVV10": 1.79, "HSE06+rVV10": 1.56, "rev-vdW-DF2": 1.85, "RPBE": 3.23}, "deepest_minimum_over_the_solid_metal_eV": {"r²SCAN+rVV10": 2.99}, "top_over_the_solid_metal_eV": {"r²SCAN+rVV10": 7.9}, "deepest_minimum_over_an_adatom_on_the_perfect_sheet_eV": {"r²SCAN+rVV10": 0.0, "HSE06+rVV10": 0.01, "rev-vdW-DF2": -0.01, "RPBE": -0.02}, "top_over_an_adatom_on_the_perfect_sheet_eV": {"r²SCAN+rVV10": 4.91, "HSE06+rVV10": 4.44, "rev-vdW-DF2": 4.93, "RPBE": 5.37}}, "agreement": {"barrier_from_above": "The 4 functionals span 0.96 eV (21% of r²SCAN+rVV10's value), and agree on the sign.", "binding_energy": "The 4 functionals span 0.96 eV (31% of r²SCAN+rVV10's value), and agree on the sign.", "top_over_the_free_atom": "The 4 functionals span 1.67 eV (93% of r²SCAN+rVV10's value), and agree on the sign."}, "rates": {"about": "log₁₀ of the passages a second of an atom at the upper landing, by Arrhenius's law with an assumed, and not calculated, attempt frequency of 10¹³ per second. It leaves out getting away on the far side, and the atom's leaving by easier ways.", "at_100_C": {"r²SCAN+rVV10": -50.1, "HSE06+rVV10": -43.9, "rev-vdW-DF2": -50.6, "RPBE": -56.8, "spread_in_decades": 13.0}, "at_400_C": {"r²SCAN+rVV10": -22.0, "HSE06+rVV10": -18.5, "rev-vdW-DF2": -22.3, "RPBE": -25.7, "spread_in_decades": 7.2}}, "landing_from_above": {"height_A": 2.76, "nearest_neighbours_A": {"S": [2.18, 2.19], "Mo": [2.79]}, "guest_hirshfeld_moment_muB": 0.0, "guest_bader_charge_e": 0.07, "largest_move_of_a_sheet_atom_A": 0.26, "cell_moment_muB": {"r²SCAN+rVV10": 0.0, "HSE06+rVV10": 0.0, "rev-vdW-DF2": 0.0, "RPBE": 0.0}, "highest_filled_and_lowest_empty_level_from_the_upper_vacuum_eV": {"r²SCAN+rVV10": [-5.76, -4.3], "HSE06+rVV10": [-6.09, -4.18]}}, "landing_from_below": {"height_A": -2.73, "nearest_neighbours_A": {"S": [2.28, 2.28, 2.28], "Mo": [2.71]}, "guest_hirshfeld_moment_muB": 0.0, "guest_bader_charge_e": 0.1, "largest_move_of_a_sheet_atom_A": 0.19, "cell_moment_muB": {"r²SCAN+rVV10": 0.0, "HSE06+rVV10": 0.0, "rev-vdW-DF2": 0.0, "RPBE": 0.0}, "highest_filled_and_lowest_empty_level_from_the_upper_vacuum_eV": {"r²SCAN+rVV10": [-5.98, -4.46], "HSE06+rVV10": [-6.29, -4.33]}}, "top_of_the_path": {"height_A": 0.18, "nearest_neighbours_A": {"O": [2.08], "S": [2.29, 2.4], "Mo": [2.4, 2.58, 2.76, 2.99]}, "guest_hirshfeld_moment_muB": 0.2, "guest_bader_charge_e": 0.04, "sheet_bonds_opened": ["Mo–O from 2.06 to 4.21 Å", "Mo–S from 2.41 to 3.93 Å"], "sheet_bonds_made": ["Mo–S from 4.07 to 2.52 Å", "Mo–S from 4.02 to 2.52 Å"], "largest_move_of_a_sheet_atom_A": 1.6, "cell_moment_muB": {"r²SCAN+rVV10": 0.0, "HSE06+rVV10": 2.0, "rev-vdW-DF2": 0.0, "RPBE": 0.0}, "highest_filled_and_lowest_empty_level_from_the_upper_vacuum_eV": {"r²SCAN+rVV10": [-5.26, -5.02], "HSE06+rVV10": [-5.54, -4.86]}, "energy_of_bending_the_sheet_alone_eV": 7.17}, "path": {"about": "From above to below, in r²SCAN+rVV10, without the finer mesh. Energies count from the landing from above, and the images' include the smearing's entropy.", "steps": [{"minimum_eV": 0.0, "height_A": 2.76, "nearest_neighbours_A": {"S": [2.18, 2.19], "Mo": [2.79]}}, {"hop": "not climbed, as it looked far lower than the highest"}, {"minimum_eV": 0.24, "height_A": 3.58, "nearest_neighbours_A": {"S": [2.06]}}, {"hop": "climbed", "top_eV": 4.63, "images_height_A": [3.58, 3.16, 2.56, 1.77, 1.08, 0.18, -0.6, -1.84, -2.73], "images_eV": [0.24, 0.27, 0.61, 1.6, 3.89, 4.63, 4.29, 2.78, -0.23], "images_cell_moment_muB": [0.0, 0.0, 0.0, 0.0, 0.0, 0.0, 0.0, 0.0, 0.0]}, {"minimum_eV": -0.23, "height_A": -2.73, "nearest_neighbours_A": {"S": [2.28, 2.28, 2.28], "Mo": [2.71]}}], "crosses_this_far_from_the_axis_A": 1.2, "higher_paths_tops_eV": [4.95]}, "structures": {"about": "Cartesian positions in Å, from r²SCAN+rVV10, of the guest and of 24 of the sheet's atoms about its way.", "cell": [[14.276, 8.242, 0.0], [-14.276, 8.242, 0.0], [0.0, 0.0, 17.0]], "empty": ["Mo 3.16 -1.82 -0.02", "Mo 1.52 0.88 -0.08", "S 3.10 0.01 1.53", "S 3.17 0.01 -1.58", "Mo -1.52 0.88 -0.08", "O 0.00 0.00 1.00", "S 0.00 0.00 -1.73", "Mo -3.17 3.65 0.00", "S -1.55 2.68 1.53", "S -1.60 2.74 -1.58", "Mo 0.00 3.64 -0.02", "S 1.55 2.68 1.53", "S 1.60 2.74 -1.58", "S 0.00 5.46 1.56", "Mo 3.17 3.65 0.00", "Mo -3.16 -1.82 -0.02", "S -1.54 -2.68 1.53", "S -1.57 -2.75 -1.58", "Mo 0.00 -1.75 -0.08", "S 1.54 -2.68 1.53", "S 1.57 -2.75 -1.58", "Mo -4.74 0.92 0.00", "S -3.10 0.01 1.53", "S -3.17 0.01 -1.58"], "landing_from_above": ["Pt -1.85 1.07 2.81", "Mo 3.16 -1.82 -0.04", "Mo 1.53 0.88 -0.07", "S 3.12 0.00 1.52", "S 3.16 0.01 -1.60", "Mo -1.51 0.87 0.04", "O 0.06 -0.03 1.02", "S -0.05 0.03 -1.68", "Mo -3.17 3.67 0.05", "S -1.52 2.90 1.66", "S -1.59 2.71 -1.48", "Mo 0.03 3.67 0.00", "S 1.58 2.68 1.54", "S 1.59 2.74 -1.58", "S 0.03 5.51 1.56", "Mo 3.17 3.65 -0.01", "Mo -3.16 -1.86 0.00", "S -1.53 -2.71 1.54", "S -1.57 -2.75 -1.58", "Mo 0.01 -1.77 -0.07", "S 1.56 -2.70 1.52", "S 1.57 -2.75 -1.60", "Mo -4.76 0.91 0.05", "S -3.27 -0.13 1.66", "S -3.14 0.02 -1.48"], "landing_from_below": ["Pt -1.63 0.94 -2.87", "Mo 3.16 -1.82 -0.01", "Mo 1.54 0.88 -0.10", "S 3.09 0.01 1.53", "S 3.20 0.01 -1.58", "Mo -1.52 0.88 -0.16", "O -0.02 0.01 0.93", "S 0.13 -0.08 -1.84", "Mo -3.18 3.66 -0.02", "S -1.55 2.65 1.45", "S -1.59 2.89 -1.68", "Mo 0.02 3.66 -0.05", "S 1.55 2.68 1.51", "S 1.61 2.75 -1.60", "S 0.00 5.46 1.56", "Mo 3.17 3.65 0.00", "Mo -3.16 -1.84 -0.05", "S -1.55 -2.68 1.51", "S -1.57 -2.77 -1.60", "Mo 0.01 -1.77 -0.10", "S 1.54 -2.68 1.53", "S 1.59 -2.78 -1.58", "Mo -4.76 0.92 -0.02", "S -3.07 0.02 1.45", "S -3.30 -0.06 -1.68"], "top_of_the_path": ["Pt -0.63 1.08 0.20", "Mo 3.31 -1.88 -0.02", "Mo 1.92 0.76 -0.02", "S 3.40 -0.10 1.59", "S 3.41 -0.08 -1.63", "Mo -2.97 1.56 -0.07", "O 0.62 -0.22 1.23", "S 0.28 -0.05 -1.58", "Mo -3.12 4.02 -0.04", "S -1.55 2.79 1.59", "S -1.62 2.93 -1.59", "Mo 0.05 3.74 0.01", "S 1.66 2.67 1.54", "S 1.66 2.70 -1.52", "S 0.02 5.54 1.58", "Mo 3.21 3.63 0.01", "Mo -3.27 -1.83 0.00", "S -1.54 -2.58 1.55", "S -1.53 -2.62 -1.49", "Mo 0.20 -1.79 0.03", "S 1.71 -2.76 1.57", "S 1.67 -2.77 -1.56", "Mo -5.23 0.64 -0.05", "S -3.54 -0.08 1.57", "S -3.51 -0.11 -1.65"]}, "run_times": ["relaxation with r²SCAN+rVV10 in our DFT code (3 atoms): 6 s on 8 vCPUs (AMD EPYC).", "starting structures, relaxed by the learned potential PET-MAD-S 1.6 (81 atoms): 47 s on 4 vCPUs (AMD EPYC).", "r²SCAN+rVV10 relaxations in our DFT code, with searches for lower electronic states, 14 runs (81 to 82 atoms): 110 to 331 s each on 16 vCPUs (AMD EPYC).", "a search for resting places and paths, by the learned potential PET-MAD-S 1.6 (82 atoms): 2,149 s on 8 vCPUs (AMD EPYC).", "r²SCAN+rVV10 climbing elastic band in our DFT code, with a search for lower electronic states at its top, 3 runs (82 atoms): 1,865 to 4,571 s each on 16 vCPUs (AMD EPYC).", "single points in our DFT code, with searches for lower electronic states, by r²SCAN+rVV10, rev-vdW-DF2, RPBE, 5 runs (1 to 82 atoms): 229 to 1,587 s each on 16 vCPUs (AMD EPYC).", "HSE06+rVV10 single point in our DFT code, started from r²SCAN+rVV10's, with searches for lower electronic states, 5 runs (1 to 82 atoms): 42 to 84 s each on one H200.", "single points in our DFT code, with searches for lower electronic states, by r²SCAN+rVV10 (81 atoms): 253 s on 16 vCPUs (AMD EPYC).", "r²SCAN+rVV10 relaxation of the solid metal in our DFT code (1 atoms): 10 s on 8 vCPUs (AMD EPYC)."]}